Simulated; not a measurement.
{"formula": "Y3SnCN", "space_group": "P-3m1", "property": "relaxed structure and formation energy", "method": {"name": "r²SCAN", "program": "dft", "known_error": "On alloys and other crystals with few anions or none in our tests, it missed measured formation enthalpies by 0.05 eV per atom and volumes by 1.5% on average. Its competing phases and elements may have used any of our builds. Put on one zero, their energies agreed within 0.13 meV per atom in nine of ten, but about one magnetic run in fifty ended in another state."}, "notes": ["A learned potential took the relaxation's first steps, and DFT finished it. No distortion of lower symmetry was looked for, except any that an order of spins or orbitals brings, so the crystal may be unstable against one.", "The values with spin–orbit coupling rest on a further run, with no atom moved and the spins started along c. All the others leave it out.", "The hull is built from a list of measured and predicted phases of these elements, in the same method. Most of those were relaxed by a learned potential and then loosely by DFT, which in a few left the potential's cell as it was.", "In our tests the cohesive energies of 22 transition metals missed by 0.4 eV per atom on average, and a compound carries its elements' errors in proportion.", "The states at the Fermi level are averaged over about 0.1 eV.", "A label such as Y1 counts that element's sites, in the structure's order.", "Our list of phases has no other structure of this formula, so none was compared."], "caution": "Some of these results are doubtful; see the notes after them.", "values": {"formation_energy_eV_per_atom": -1.024, "energy_above_hull_meV_per_atom": 118, "cohesive_energy_eV_per_atom": 5.69, "band_gap_eV": 0.0, "states_at_fermi_level_per_eV_per_atom": 0.32, "unenhanced_sommerfeld_coefficient_mJ_per_K2_per_mol_of_atoms": 0.76, "density_g_per_cm3": 5.79, "volume_Å3_per_atom": 19.66, "magnetic_order": "ferromagnetic", "kind_of_order_is_decided_in_this_method": false, "net_moment_μB_per_formula_unit": 0.24, "formation_energy_with_spin_orbit_eV_per_atom": -1.024, "band_gap_with_spin_orbit_eV": 0.0, "states_at_fermi_level_with_spin_orbit_per_eV_per_atom": 0.33, "dimensions_of_bonding": 3, "is_polar": false, "nearest_neighbours_Å": {"Y–C": 2.4, "Y–N": 2.41, "Y–Sn": 3.27}, "neighbours": {"Y1": "6 N at 2.51 Å and 12 Y (6 at 3.39 and 6 at 3.56 Å) [YN₆ octahedron]", "Y2": "6 C at 2.59 Å and 12 Y (6 at 3.49 and 6 at 3.56 Å) [YC₆ octahedron, angles 87 to 93°]", "Y3": "3 N at 2.41 Å, 3 Sn at 3.27 Å and 9 Y (3 at 3.39 and 6 at 3.56 Å)", "Y4": "3 C at 2.40 Å, 3 Sn at 3.39 Å and 9 Y (3 at 3.49 and 6 at 3.56 Å)", "Sn": "6 Y (3 at 3.27 and 3 at 3.39 Å) and 6 Sn at 3.56 Å [anticuboctahedron]", "C": "6 Y (3 at 2.40 and 3 at 2.59 Å) [CY₆ octahedron, angles 87 to 96°]", "N": "6 Y (3 at 2.41 and 3 at 2.51 Å) [NY₆ octahedron, angles 87 to 95°]"}, "lowest_mixture_of_other_formulas": [{"formula": "Y4Sn2C", "space_group": "I4/mmm", "share_of_atoms": 0.35, "formation_energy_eV_per_atom": -0.835, "structure_is_from": "OQMD"}, {"formula": "YN", "space_group": "Fm-3m", "share_of_atoms": 0.333, "formation_energy_eV_per_atom": -1.959, "structure_is_from": "the Materials Project"}, {"formula": "Y4C7", "space_group": "P2_1/c", "share_of_atoms": 0.183, "formation_energy_eV_per_atom": -0.451, "structure_is_from": "the Materials Project"}, {"formula": "YSn", "space_group": "Cmcm", "share_of_atoms": 0.133, "formation_energy_eV_per_atom": -0.853, "structure_is_by_analogy": true}], "energy_above_that_mixture_meV_per_atom": 118}, "structure": {"cell": {"a": 3.557, "c": 21.522}, "sites": [["Y", "1a", 0, 0, 0], ["Y", "1b", 0, 0, 0.5], ["Y", "2d", "1/3", "2/3", 0.1253], ["Y", "2d", "1/3", "2/3", 0.3691], ["Sn", "2c", 0, 0, 0.2435], ["C", "2d", "1/3", "2/3", 0.5733], ["N", "2d", "1/3", "2/3", 0.933]], "relaxed_in": "r²SCAN", "before_relaxation": {"source": "a calculated one from the Open Quantum Materials Database", "space_group": "P-3m1", "cell": {"a": 3.549, "c": 21.625}, "sites": [["Y", "1a", 0, 0, 0], ["Y", "1b", 0, 0, 0.5], ["Y", "2d", "1/3", "2/3", 0.1254], ["Y", "2d", "1/3", "2/3", 0.3695], ["Sn", "2c", 0, 0, 0.2444], ["C", "2d", "1/3", "2/3", 0.5728], ["N", "2d", "1/3", "2/3", 0.9326]]}}, "notes_on_the_results": {"notes": ["Through its 0 to 6 C and 0 to 6 N, each Y shares edges with 3 to 12 Y, and corners with 6 to 9 Y (Y–N/C–Y 95 to 176°). That count leaves out Sn.", "The formation energy is relative to hcp Y (ferromagnetic in r²SCAN, unlike the real metal; the moments lower that metal by about 40 meV per Y atom), grey Sn, graphite and N₂ molecules.", "The magnetic order is undecided, since the lowest states are too close to rank with confidence. DFT often gives a metal weak moments that the real one lacks, so this one's may not be real."]}, "run_times": {"relaxation_and_ground_state": ["The learned potential PET-MAD, first guess at the structure, which DFT may not use (12 atoms): 12 s on 4 vCPUs (Intel Xeon).", "r²SCAN single point, 4 runs (12 atoms): from 11 s (200 k-points, light settings) to 35 s (98 k-points, spin-polarised) on 4 vCPUs (Intel Xeon), summing to 99 s.", "r²SCAN single point, 12 runs (spin-polarised): from 8 s (12 atoms, 441 k-points) to 3.3 min (48 atoms, 72 k-points, light settings) on 16 vCPUs, summing to 9.2 min.", "r²SCAN relaxation (12 atoms, 225 k-points, spin-polarised, 5 steps): 16 s on 16 vCPUs (Intel Xeon).", "r²SCAN single point with band energies (12 atoms, 450 k-points, bands at 107 k-points, spin-polarised): 13 s on 16 vCPUs (AMD EPYC).", "r²SCAN single point with density of states (12 atoms, 144 k-points, 1,152-point k-mesh for the density of states, spin-polarised): 9 s on 16 vCPUs (AMD EPYC).", "r²SCAN+SOC single point with density of states (12 atoms, 144 k-points, 1,152-point k-mesh for the density of states): 43 s on 16 vCPUs (Intel Xeon).", "Together these used 2.9 vCPU-hours."]}}